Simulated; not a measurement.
{"material": "amorphous SiO₂/largely crystalline HfO₂ with an oxide layer of 75% Ac and 25% Ce", "family": "dipole layers between amorphous silica and largely crystalline hafnia", "design": {"dopant": "Ac", "codopant": "Ce", "share": 25}, "added_cations_1e14_per_cm2": {"Ac": 5.44, "Ce": 1.81}, "method": "Learned potentials made this structure. NEP89 quenched the two films, and PET-MAD relaxed them, and then, with every mass set to 25 u, melted the middle of the stack at 5000 K, held it at 3200 K for 4.5 ps, cooled it to 1400 K in 9 ps and then to 100 K, and relaxed it. r²SCAN at 500 eV (PAW, Γ point, dipole correction) then relaxed it for up to 12 steps, towards 0.12 eV/Å. Atoms tagged 0 stayed where the potentials put them, and those tagged 2 moved as one body. The undoped stacks' and crystalline oxides' values were calculated beforehand in the DFT code, with the same PAW files. A threshold shift is the vacuum step of a blank, which is the same stack with a layer of HfO₂, less this stack's.", "check_against_measurements": "This method missed its check: for six elements, differences between mean shifts were 0.32 V off, where 0.25 was allowed and predicting no change gives 0.44. That supports a large change's direction, and not its size. The other quantities are unchecked. No measured shift was compared for Ac. No measured shift was compared for Ce.", "limits": "There is no silicon channel, gate metal or fixed charge, and the layer was put at the interface by hand. The potentials have no explicit long-range electrostatics. PET-MAD's energies favour large dipoles more than r²SCAN's do, so it probably exaggerates differences between layers. The slab's free faces can set its gap. The melt's height is fixed by an assumed volume for each oxide, which the added thickness mostly repeats.", "note": "This is one small glass. Its step scatters from glass to glass by 0.6 to 1.2 V, depending on the layer, so only the mean of many is a prediction. A state's shares are as the DFT code divides it among the atoms, and another division would give other shares.", "zero_of_the_shifts": "The blank only adds HfO₂ to HfO₂, which should shift nothing, yet its vacuum step lies 0.26 ± 0.05 V from that of the stack with no layer, for an unknown cause. So the zero of these shifts is unsure by about that much, and those from the blank were mostly more negative than the measured ones.", "threshold_shift_of_all_cells_V": {"mean": -0.518, "standard_error": 0.067, "cells": 126, "mean_from_the_stack_with_no_layer": -0.249}, "r2SCAN": {"vacuum_step_hafnia_less_silica_eV": -2.59, "slab_gap_eV": 1.547, "highest_filled_state_shares": {"Si": 0.04, "O": 0.94, "Hf": 0.0, "Ce": 0.0, "Ac": 0.02}, "lowest_empty_state_shares": {"Si": 0.0, "O": 0.04, "Hf": 0.0, "Ce": 0.95, "Ac": 0.0}, "threshold_shift_V": 0.188, "largest_force_left_eV_per_angstrom": 0.099, "dopants": {"Ac": {"effective_coordination_number": 6.11, "oxygen_bond_angstrom": 2.567, "share_of_its_oxygens_on_Si": 0.39, "share_of_its_oxygens_on_Hf": 0.68}, "Ce": {"effective_coordination_number": 5.31, "oxygen_bond_angstrom": 2.239, "share_of_its_oxygens_on_Si": 0.4, "share_of_its_oxygens_on_Hf": 0.4}}, "Si_O_Si_bridges": 41, "oxygens_on_one_Si": 14, "O_O_bonds": 0}, "structure_from_the_learned_potentials": {"cell_angstrom": [10.5, 10.5, 30.0], "elements": "Si O O O O O Si Si Si O O Si O O O O Si O Si O O Si Si O O O Si O O Si O O Si Si O Si O Si O O Si Si Si O O O O O Si O O O O O O O O O Si O O O Si O Si O Si O O O Si O Hf Hf Hf O O O O O O O O O O O O Hf Hf Hf O O Hf Hf Hf O Hf Hf O Hf Hf O O O O O Hf O O O Hf Hf O Hf O O O Hf O Hf O O O O O O O O Hf O O O O O O Hf Hf Hf O Hf O O O O Ce Ac O O O O Ce O O Ac O O Ac O Ac O O Ac Ac O O", "tags": "111000101110100101011000000101000111100011001001010100101011011010010101222211222112211111121122212121211122111121112212211112222212212122211122111111111111111111111", "positions_angstrom": [[9.585, 6.38, 13.89], [9.092, 5.241, 9.905], [4.781, 0.454, 10.209], [1.648, 9.165, 5.686], [3.771, 7.743, 5.308], [7.476, 1.032, 5.949], [4.261, 3.211, 12.374], [8.667, 5.42, 8.362], [8.318, 1.736, 14.277], [4.538, 4.481, 13.332], [5.64, 2.422, 12.112], [5.131, 8.196, 6.095], [7.553, 4.069, 11.637], [7.151, 5.95, 8.242], [3.136, 3.356, 7.251], [5.275, 0.953, 16.841], [9.757, 3.975, 6.34], [9.93, 1.611, 14.421], [4.71, 3.02, 7.223], [3.383, 1.963, 13.031], [1.663, 4.321, 9.432], [0.182, 9.459, 6.302], [2.316, 7.725, 6.004], [6.136, 0.165, 7.971], [9.752, 8.157, 5.964], [8.655, 4.036, 7.528], [6.038, 0.501, 6.411], [9.594, 5.513, 12.505], [9.465, 2.635, 5.534], [1.982, 4.296, 11.012], [4.958, 1.707, 6.285], [1.26, 6.576, 5.585], [10.224, 6.617, 6.149], [2.46, 7.418, 11.292], [3.516, 3.754, 11.062], [7.158, 2.476, 11.557], [1.24, 8.464, 10.981], [5.891, 5.716, 7.253], [1.317, 1.88, 8.553], [0.708, 3.971, 7.057], [5.759, 1.251, 9.238], [6.093, 0.113, 15.679], [0.189, 0.71, 8.711], [9.818, 6.382, 7.721], [6.702, 9.095, 12.395], [0.458, 9.828, 7.878], [9.933, 0.17, 5.586], [7.11, 1.757, 10.106], [9.016, 1.282, 6.302], [0.573, 6.861, 14.266], [6.062, 6.858, 6.079], [0.068, 0.333, 10.256], [9.345, 1.273, 7.923], [4.539, 5.926, 8.145], [3.497, 7.532, 10.011], [2.402, 7.455, 7.614], [9.271, 9.049, 11.588], [9.585, 5.311, 5.411], [8.455, 5.403, 11.361], [7.613, 0.546, 15.181], [4.741, 8.423, 7.666], [3.208, 7.872, 12.644], [0.248, 9.695, 11.394], [5.104, 2.772, 8.767], [8.018, 8.242, 12.249], [5.697, 9.625, 5.588], [1.774, 3.389, 8.122], [1.105, 3.331, 11.989], [5.662, 4.224, 6.653], [1.959, 5.863, 11.525], [3.788, 7.325, 8.421], [7.642, 6.812, 11.487], [4.399, 4.551, 24.252], [7.899, 9.804, 24.27], [6.148, 1.887, 23.156], [7.899, 0.772, 22.878], [9.953, 9.826, 20.253], [2.169, 0.655, 15.149], [6.15, 8.509, 24.64], [4.4, 3.298, 22.668], [7.902, 8.553, 22.685], [5.061, 0.498, 14.463], [8.104, 2.776, 18.646], [6.146, 5.698, 24.685], [6.145, 0.452, 24.692], [2.154, 5.243, 19.576], [4.424, 5.917, 18.543], [9.409, 9.007, 18.27], [2.472, 6.859, 18.135], [2.036, 3.546, 18.468], [2.593, 9.739, 20.337], [4.399, 0.771, 22.87], [7.738, 0.166, 20.661], [4.389, 8.689, 20.56], [4.398, 9.805, 24.267], [0.898, 0.772, 22.871], [0.898, 4.552, 24.258], [7.852, 6.594, 20.495], [4.401, 8.551, 22.684], [7.879, 3.41, 20.53], [7.897, 4.551, 24.256], [9.631, 7.318, 21.117], [2.649, 0.455, 24.688], [3.139, 2.395, 17.213], [5.872, 7.109, 21.023], [6.574, 1.81, 20.948], [2.65, 7.141, 23.165], [9.645, 3.259, 24.631], [9.308, 1.859, 20.838], [6.054, 9.74, 20.472], [4.168, 5.201, 20.393], [0.931, 8.596, 20.667], [9.652, 8.511, 24.641], [9.955, 1.628, 18.79], [8.897, 5.046, 19.911], [9.532, 8.039, 16.596], [7.899, 6.026, 22.872], [9.648, 1.89, 23.16], [8.192, 0.135, 18.705], [9.65, 7.142, 23.166], [2.65, 5.7, 24.685], [3.89, 3.405, 19.627], [0.133, 0.025, 17.544], [0.707, 7.789, 18.831], [2.895, 7.192, 20.994], [2.65, 3.26, 24.623], [0.894, 3.299, 22.674], [9.65, 0.454, 24.692], [2.649, 1.888, 23.154], [7.898, 3.299, 22.67], [5.053, 3.52, 15.723], [9.648, 5.7, 24.686], [0.9, 6.024, 22.872], [4.105, 8.415, 18.55], [0.899, 8.55, 22.684], [1.219, 1.993, 13.52], [0.899, 9.806, 24.266], [6.149, 7.142, 23.164], [6.148, 3.257, 24.625], [3.715, 2.025, 15.263], [2.12, 3.334, 14.719], [6.286, 4.673, 20.319], [4.4, 6.024, 22.867], [2.649, 8.512, 24.638], [6.465, 4.847, 14.793], [4.581, 9.979, 12.279], [1.916, 5.331, 16.991], [8.025, 1.644, 12.652], [0.874, 10.462, 12.696], [0.064, 3.328, 17.85], [5.844, 7.297, 17.266], [1.42, 1.77, 19.298], [2.236, 8.157, 16.547], [9.417, 5.422, 17.352], [8.695, 7.761, 13.68], [6.956, 5.288, 17.005], [2.763, 5.788, 14.603], [7.91, 7.554, 18.776], [5.732, 3.101, 17.993], [8.844, 5.535, 15.026], [7.693, 3.101, 14.846], [0.459, 9.242, 15.09], [2.686, 0.031, 17.9], [5.021, 6.437, 15.486], [6.184, 9.077, 16.154]]}, "structure_after_r2SCAN": {"cell_angstrom": [10.5, 10.5, 30.0], "elements": "Si O O O O O Si Si Si O O Si O O O O Si O Si O O Si Si O O O Si O O Si O O Si Si O Si O Si O O Si Si Si O O O O O Si O O O O O O O O O Si O O O Si O Si O Si O O O Si O Hf Hf Hf O O O O O O O O O O O O Hf Hf Hf O O Hf Hf Hf O Hf Hf O Hf Hf O O O O O Hf O O O Hf Hf O Hf O O O Hf O Hf O O O O O O O O Hf O O O O O O Hf Hf Hf O Hf O O O O Ce Ac O O O O Ce O O Ac O O Ac O Ac O O Ac Ac O O", "tags": "111000101110100101011000000101000111100011001001010100101011011010010101222211222112211111121122212121211122111121112212211112222212212122211122111111111111111111111", "positions_angstrom": [[9.52, 6.388, 13.857], [9.095, 5.222, 9.9], [4.738, 0.473, 10.17], [1.648, 9.165, 5.686], [3.771, 7.743, 5.308], [7.476, 1.032, 5.949], [4.25, 3.174, 12.318], [8.667, 5.42, 8.362], [8.285, 1.766, 14.238], [4.541, 4.466, 13.247], [5.629, 2.381, 12.083], [5.131, 8.196, 6.095], [7.515, 4.059, 11.61], [7.151, 5.95, 8.242], [3.136, 3.356, 7.251], [5.247, 1.032, 16.789], [9.757, 3.975, 6.34], [9.897, 1.691, 14.408], [4.71, 3.02, 7.223], [3.36, 1.952, 13.0], [1.643, 4.341, 9.412], [0.182, 9.459, 6.302], [2.316, 7.725, 6.004], [6.136, 0.165, 7.971], [9.752, 8.157, 5.964], [8.655, 4.036, 7.528], [6.038, 0.501, 6.411], [9.568, 5.484, 12.499], [9.465, 2.635, 5.534], [1.961, 4.268, 10.987], [4.958, 1.707, 6.285], [1.26, 6.576, 5.585], [10.224, 6.617, 6.149], [2.421, 7.384, 11.28], [3.486, 3.702, 11.013], [7.145, 2.457, 11.527], [1.184, 8.41, 10.968], [5.891, 5.716, 7.253], [1.317, 1.88, 8.553], [0.708, 3.971, 7.057], [5.749, 1.25, 9.228], [6.069, 0.171, 15.644], [0.189, 0.71, 8.711], [9.818, 6.382, 7.721], [6.673, 9.075, 12.382], [0.458, 9.828, 7.878], [9.933, 0.17, 5.586], [7.112, 1.745, 10.077], [9.016, 1.282, 6.302], [0.493, 6.775, 14.358], [6.062, 6.858, 6.079], [0.108, 0.336, 10.254], [9.345, 1.273, 7.923], [4.539, 5.926, 8.145], [3.472, 7.514, 10.013], [2.402, 7.455, 7.614], [9.199, 9.049, 11.429], [9.585, 5.311, 5.411], [8.434, 5.381, 11.345], [7.597, 0.57, 15.148], [4.741, 8.423, 7.666], [3.134, 7.833, 12.652], [0.201, 9.659, 11.36], [5.104, 2.772, 8.767], [7.993, 8.248, 12.176], [5.697, 9.625, 5.588], [1.774, 3.389, 8.122], [1.07, 3.295, 11.939], [5.662, 4.224, 6.653], [1.942, 5.823, 11.533], [3.788, 7.325, 8.421], [7.618, 6.784, 11.478], [4.285, 4.708, 24.197], [7.785, 9.961, 24.215], [6.034, 2.044, 23.1], [7.785, 0.929, 22.823], [9.818, 9.937, 20.229], [2.137, 0.679, 15.14], [6.036, 8.666, 24.584], [4.286, 3.455, 22.612], [7.788, 8.71, 22.63], [5.04, 0.526, 14.429], [8.038, 2.916, 18.594], [6.032, 5.855, 24.63], [6.031, 0.61, 24.636], [2.093, 5.337, 19.574], [4.352, 6.017, 18.495], [9.302, 9.106, 18.218], [2.388, 6.936, 18.095], [1.974, 3.63, 18.425], [2.485, 9.859, 20.304], [4.285, 0.928, 22.815], [7.636, 0.305, 20.603], [4.281, 8.822, 20.498], [4.284, 9.962, 24.212], [0.784, 0.929, 22.816], [0.784, 4.71, 24.203], [7.728, 6.691, 20.438], [4.287, 8.708, 22.629], [7.821, 3.548, 20.458], [7.783, 4.708, 24.201], [9.502, 7.456, 21.074], [2.534, 0.612, 24.633], [3.086, 2.46, 17.199], [5.743, 7.249, 20.976], [6.481, 1.966, 20.888], [2.536, 7.298, 23.11], [9.531, 3.416, 24.576], [9.226, 1.995, 20.808], [5.941, 9.888, 20.468], [4.077, 5.317, 20.362], [0.818, 8.732, 20.605], [9.538, 8.668, 24.586], [9.881, 1.733, 18.732], [8.846, 5.184, 19.878], [9.412, 8.091, 16.586], [7.785, 6.184, 22.817], [9.534, 2.047, 23.104], [8.083, 0.248, 18.664], [9.536, 7.299, 23.111], [2.536, 5.857, 24.63], [3.825, 3.518, 19.622], [0.013, 0.111, 17.5], [0.626, 7.917, 18.777], [2.786, 7.326, 20.966], [2.536, 3.416, 24.568], [0.78, 3.456, 22.618], [9.536, 0.611, 24.637], [2.535, 2.045, 23.099], [7.784, 3.456, 22.615], [4.94, 3.619, 15.666], [9.534, 5.856, 24.63], [0.786, 6.181, 22.816], [4.033, 8.51, 18.515], [0.785, 8.707, 22.629], [1.188, 1.995, 13.491], [0.784, 9.963, 24.211], [6.035, 7.299, 23.109], [6.033, 3.414, 24.57], [3.683, 2.044, 15.231], [2.093, 3.342, 14.664], [6.237, 4.841, 20.283], [4.286, 6.181, 22.812], [2.535, 8.669, 24.583], [6.384, 4.87, 14.711], [4.524, 9.974, 12.242], [1.874, 5.37, 16.998], [8.036, 1.644, 12.614], [0.789, 10.412, 12.693], [0.016, 3.41, 17.789], [5.784, 7.342, 17.218], [1.321, 1.864, 19.273], [2.2, 8.163, 16.496], [9.337, 5.498, 17.295], [8.76, 7.827, 13.589], [6.843, 5.376, 16.961], [2.736, 5.811, 14.532], [7.768, 7.668, 18.737], [5.618, 3.199, 17.962], [8.648, 5.601, 14.95], [7.588, 3.112, 14.78], [0.392, 9.251, 15.03], [2.568, 0.087, 17.812], [5.024, 6.534, 15.395], [6.156, 9.143, 16.16]]}, "run_times": ["melt and quench of 2 cells with the learned potential PET-MAD, 64 runs (165 atoms): 2,107 to 7,137 s each on 4 vCPUs (AMD EPYC, Intel Xeon).", "r²SCAN relaxation, 128 runs (165 atoms): 450 to 18,720 s each on 16 vCPUs (AMD EPYC, Intel Xeon).", "HSE06 single point, 4 runs (165 atoms): 809 to 3,202 s each on 16 vCPUs (AMD EPYC, Intel Xeon)."]}